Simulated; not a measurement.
{"formula": "AsPO5", "space_group": "P2_12_12_1", "property": "Seebeck coefficient against doping and temperature", "of": {"carriers": "electrons"}, "method": {"name": "Boltzmann equation at a constant relaxation time, on r²SCAN's bands with spin–orbit coupling", "program": "The DFT code and BoltzTraP2 26.3.1", "known_error": "In our only tests with gaps over 1 eV in r²SCAN, on three oxides and TiCoSb, whose gaps reach 2.2 eV, it fell short of all 14 measured coefficients, typically by a third. Our checks add no k-points between the lines that a note describes, so a value can occasionally be off by several times what they show, above all where many bands cross near an edge, as in a supercell."}, "notes": ["Each mass is that of one parabolic band with as many electrons and the same conductivity or Seebeck coefficient.", "The values without an axis are for grains of all orientations side by side.", "While one sign of carrier conducts, the coefficient depends on how the relaxation time changes with energy, and not on its length. The second set of values has scattering in proportion to the density of states, which in doped crystals missed measurements by more, nearly always falling short, and sometimes had the wrong sign.", "The highest power factor is sought among the dopings of 10¹⁷ to 10²¹ per cm³ that give the coefficient the carriers' own sign, and leave the Fermi level within 0.5 eV of the gap.", "Doping only moves the Fermi level in the static crystal's bands, which is crude at 10²¹ per cm³. Phonon drag and polarons are left out, and whether the crystal can be so doped or so heated isn't calculated.", "The remaining notes are on the crystal's structure and ground state.", "The gap in r²SCAN is typically 20 to 30% too narrow, by our tests."], "caution": "Some of these results are doubtful; see the notes after them.", "values": {"net_doping_per_cm3": [1e+18, 1e+19, 1e+20, 1e+21], "seebeck_coefficient_microvolt_per_K": {"300 K": [-410, -218, -71, null], "600 K": [-500, -304, -129, null], "900 K": [-554, -357, -172, null]}, "seebeck_coefficient_with_scattering_by_density_of_states_microvolt_per_K": {"300 K": [-364, -176, -44, null], "600 K": [-451, -256, -88, null], "900 K": [-501, -305, -124, null]}, "seebeck_coefficient_by_axis_microvolt_per_K": {"a": {"300 K": [-410, -219, -71, null], "600 K": [-500, -304, -129, null], "900 K": [-554, -357, -172, null]}, "b": {"300 K": [-409, -218, -71, null], "600 K": [-500, -304, -128, null], "900 K": [-553, -356, -172, null]}, "c": {"300 K": [-409, -218, -71, null], "600 K": [-500, -304, -129, null], "900 K": [-554, -357, -173, null]}}, "conductivity_over_relaxation_time_1e18_per_ohm_m_s": {"300 K": [0.053, 0.53, 5.0, null], "600 K": [0.051, 0.51, 4.9, null], "900 K": [0.049, 0.49, 4.7, null]}, "conductivity_over_relaxation_time_by_axis_1e18_per_ohm_m_s": {"a": {"300 K": [0.06, 0.6, 5.7, null], "600 K": [0.058, 0.58, 5.5, null], "900 K": [0.056, 0.55, 5.3, null]}, "b": {"300 K": [0.046, 0.46, 4.3, null], "600 K": [0.044, 0.44, 4.2, null], "900 K": [0.042, 0.42, 4.0, null]}, "c": {"300 K": [0.053, 0.53, 5.0, null], "600 K": [0.051, 0.51, 4.9, null], "900 K": [0.049, 0.49, 4.7, null]}}, "fermi_level_above_the_conduction_band_bottom_eV": {"300 K": [-0.06, 0.01, 0.14, null], "600 K": [-0.17, -0.05, 0.12, null], "900 K": [-0.31, -0.12, 0.1, null]}, "conductivity_mass_in_electron_masses": {"300 K": [0.53, 0.53, 0.56, null], "600 K": [0.55, 0.55, 0.58, null], "900 K": [0.58, 0.58, 0.6, null]}, "seebeck_mass_in_electron_masses": {"300 K": [0.52, 0.52, 0.53, null], "600 K": [0.53, 0.53, 0.53, null], "900 K": [0.53, 0.53, 0.54, null]}, "highest_power_factor_over_relaxation_time_1e10_W_per_m_K2_s": {"300 K": 3.0, "600 K": 8.1, "900 K": 14}, "doping_at_that_power_factor_per_cm3": {"300 K": 3e+19, "600 K": 9e+19, "900 K": 2e+20}, "seebeck_coefficient_at_that_power_factor_microvolt_per_K": {"300 K": -132, "600 K": -136, "900 K": -138}, "gap_of_these_bands_eV": 3.26}, "structure": {"cell": {"a": 4.549, "b": 8.181, "c": 8.471}, "sites": [["As", "4a", 0.1229, 0.1501, 0.4017], ["P", "4a", 0.1121, 0.534, 0.7828], ["O", "4a", 0.0436, 0.5037, 0.9597], ["O", "4a", 0.0886, 0.82, 0.0394], ["O", "4a", 0.1571, 0.5964, 0.2465], ["O", "4a", 0.1636, 0.0206, 0.8216], ["O", "4a", 0.2136, 0.7117, 0.7521]], "relaxed_in": "r²SCAN", "starting_structure": "a measured one from the Crystallography Open Database"}, "ground_state": {"method": "r²SCAN", "program": "dft", "energy_above_hull_meV_per_atom": 0, "magnetic_order": "none"}, "notes_on_the_results": {"notes": ["The bands have a gap of 3.26 eV, against a gap of 3.26 eV without spin–orbit coupling.", "Within 0.3 eV of their bottom, the conduction bands have minima at Γ (one valley).", "The sums count the calculated bands' states within 1.2 eV of the band edges, with BoltzTraP2's limit on the Fermi function's argument (fd._FD_XMAX) set to 60. For the second set, our script finds the mean squared velocity at each energy in bins of 0.005 meV, on up to eight randomly shifted k-meshes.", "BoltzTraP2 interpolated the bands from 249 k-points that symmetry leaves distinct, and misses further points near the edges by about 1 meV. The crystal's lattice planes lie up to 8.5 Å apart, so each k-point near a band edge was put on a line of 16 across the zone, at right angles to those planes. As a check, the sums were repeated with lines of half as many, and with a Fourier series that is smoother from one line to the next, each time with other random shifts. That changes the given tables of Seebeck coefficients and conductivities by 5% or less, with a coefficient's size taken as at least 86 μV/K and at most 500.", "A null Seebeck coefficient at one doping is where the Fermi level would lie over 0.5 eV beyond the gap, which wasn't calculated.", "The remaining notes are on the crystal's structure and ground state.", "An estimate puts this formula's other structure higher. It rests on a stored DFT result in the DFT code's r²SCAN+rVV10, shifted by a fit to the scale of the DFT code's r²SCAN. Only the shift depends on a structure that a learned potential relaxed."]}, "run_times": {"this_property": ["r²SCAN+SOC single point with band energies, 3 runs (28 atoms, 45 k-points): from 26 s (bands at 14 k-points) to 50 s (bands at 63 k-points) on 16 vCPUs (AMD EPYC), summing to 1.9 min.", "r²SCAN+SOC single point with band energies (28 atoms, 45 k-points, bands at 175 k-points): 9.4 min on 16 vCPUs (Intel Xeon).", "BoltzTraP2, band interpolation and Boltzmann transport, 3 runs (28 atoms, 28 bands): from 35 s (159 irreducible k-points) to 37 s (249 irreducible k-points) on 4 vCPUs (AMD EPYC), summing to 1.8 min.", "BoltzTraP2, band interpolation and search for valleys (28 atoms, 28 bands, 80 irreducible k-points): 3 s on 4 vCPUs (AMD EPYC).", "Together these used 3.1 vCPU-hours."]}}